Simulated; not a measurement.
{"formula": "Hf8In", "space_group": "I4/mmm", "property": "plasma frequency and Fermi velocity", "method": {"name": "r²SCAN", "program": "The DFT code and BoltzTraP2 26.3.1", "known_error": "In our tests on 28 metals, its plasma frequencies missed the measured ones by 13% in the median and were mostly too high, most of all in the magnets Fe and FeSn, at 1.7 and 2.6 times the measured."}, "notes": ["BoltzTraP2 interpolated the bands from 282 irreducible k-points. The sums over the Fermi surface are at 300 K, without spin–orbit coupling. The plasma frequency is Drude's, unscreened. All electrons are taken to have one mean free path λ, which isn't calculated. Correlations that make electrons heavier are left out."], "values": {"plasma_frequency_eV": 2.76, "rms_fermi_velocity_1e5_m_per_s": 2.73, "resistivity_times_mean_free_path_1e-16_ohm_m2": 19.0, "lowest_plasma_frequency_eV": 2.74, "highest_plasma_frequency_eV": 2.8, "resistivity_times_mean_free_path_along_best_axis_1e-16_ohm_m2": 18.6, "resistivity_times_mean_free_path_along_worst_axis_1e-16_ohm_m2": 19.3}, "structure": {"cell": {"a": 9.574, "c": 4.352}, "sites": [["Hf", "8h", 0.331, 0.331, 0], ["Hf", "8i", 0.3356, 0, 0], ["In", "2a", 0, 0, 0]], "relaxed_in": "r²SCAN", "starting_structure": "a calculated one from the Alexandria database"}, "ground_state": {"method": "r²SCAN", "program": "dft", "energy_above_hull_meV_per_atom": 19, "magnetic_order": "none"}, "notes_on_the_results": {"notes": ["The plasma frequency is 2.74 eV in the ab plane and 2.80 along c, with a root mean square of 2.76. On their own k-mesh, these sums have 0.87 states per eV and atom at the Fermi level.", "The resistivity times λ is 19.3 × 10⁻¹⁶ Ω m² in the ab plane and 18.6 along c, with a harmonic mean of 19.0."]}, "run_times": {"this_property": ["r²SCAN single point with band energies (9 atoms, 320 k-points, bands at 48 k-points): 26 s on 4 vCPUs (AMD EPYC).", "r²SCAN single point with band energies, 4 runs (9 atoms, 320 k-points): from 10 s (bands at 110 k-points) to 25 s (bands at 282 k-points) on 16 vCPUs, summing to 83 s.", "BoltzTraP2, band interpolation and Boltzmann transport, 3 runs (9 atoms, 8 bands): from 4 s (48 irreducible k-points) to 4 s (282 irreducible k-points) on 4 vCPUs (AMD EPYC), summing to 12 s.", "Together these used 25 vCPU-minutes."]}}